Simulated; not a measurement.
{"formula": "TaNbSn", "space_group": "I4mm", "property": "plasma frequency and Fermi velocity", "method": {"name": "r²SCAN", "program": "The DFT code and BoltzTraP2 26.3.1", "known_error": "In our tests on 28 metals, its plasma frequencies missed the measured ones by 13% in the median and were mostly too high, most of all in the magnets Fe and FeSn, at 1.7 and 2.6 times the measured."}, "notes": ["BoltzTraP2 interpolated the bands from 840 irreducible k-points. The sums over the Fermi surface are at 300 K, without spin–orbit coupling. The plasma frequency is Drude's, unscreened. All electrons are taken to have one mean free path λ, which isn't calculated. Correlations that make electrons heavier are left out."], "values": {"plasma_frequency_eV": 4.1, "rms_fermi_velocity_1e5_m_per_s": 5.73, "resistivity_times_mean_free_path_1e-16_ohm_m2": 17.9, "lowest_plasma_frequency_eV": 3.91, "highest_plasma_frequency_eV": 4.45, "resistivity_times_mean_free_path_along_best_axis_1e-16_ohm_m2": 15.4, "resistivity_times_mean_free_path_along_worst_axis_1e-16_ohm_m2": 19.5}, "structure": {"cell": {"a": 3.547, "c": 9.087}, "sites": [["Ta", "2a", 0, 0, 0], ["Nb", "2a", 0, 0, 0.3471], ["Sn", "2a", 0, 0, 0.6738]], "relaxed_in": "r²SCAN", "starting_structure": "a calculated one from the Alexandria database"}, "ground_state": {"method": "r²SCAN", "program": "dft", "energy_above_hull_meV_per_atom": 34, "magnetic_order": "none"}, "notes_on_the_results": {"notes": ["The plasma frequency is 3.91 eV in the ab plane and 4.45 along c, with a root mean square of 4.10. On their own k-mesh, these sums have 0.37 states per eV and atom at the Fermi level.", "The resistivity times λ is 19.5 × 10⁻¹⁶ Ω m² in the ab plane and 15.4 along c, with a harmonic mean of 17.9."]}, "run_times": {"this_property": ["r²SCAN single point with band energies, 5 runs (3 atoms, 864 k-points): from 11 s (bands at 153 k-points) to 15 s (bands at 338 k-points) on 4 vCPUs (AMD EPYC), summing to 63 s.", "BoltzTraP2, band interpolation and Boltzmann transport, 3 runs (3 atoms, 3 bands): from 6 s (338 irreducible k-points) to 8 s (840 irreducible k-points) on 4 vCPUs (AMD EPYC), summing to 21 s.", "Together these used 5.6 vCPU-minutes."]}}